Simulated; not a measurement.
{"property": "core-level binding energies and their shifts (XPS)", "surface": "bare cubic TaN(100), distorted", "species": "CoCp2 (bis(cyclopentadienyl)cobalt), adsorbed whole. Its Co is bonded to 1 N and 2 Ta of the surface; 4 of its C are each bonded to 1 Ta of the surface. Within the adsorbate 5 Co–C bonds opened.", "series": ["Core levels after adsorption of the compounds MCp2 on bare cubic TaN(100), distorted, changing the central atom M"], "slab": "The slab was cut from the bulk crystal, with 3 atomic layers. The lowest is held at the bulk's places. The best arrangements from annealing with the learned potential PET-MAD-S were at most 0.01 eV lower in DFT. Here its cell has 48 Ta, 48 N, Co, 10 C and 10 H in all, on 1.54 nm², which makes 0.65 of the added species per nm². Real cubic TaN has vacancies. This perfect, thin slab distorts, which lifts one top N in four and lowers the energy by about 0.17 eV for each top Ta. That pattern is this cell's, not a measured one, and an adsorbate can change it. The clean face is metastable, as a rearranged form of a slab of 64 atoms lies about 0.9 eV lower in r²SCAN+rVV10.", "definition": "A binding energy is the energy that takes one electron out of that atom's core shell, with the other electrons relaxed and the nuclei held, as in the main line of an X-ray photoelectron spectrum (XPS). It counts from the Fermi level. For a shift from a gas, the clean face's work function is added. A shift is this line less the other, so that a positive one is a higher binding energy. Its initial-state part is the change in the depth of the shell's Kohn–Sham level without a hole, and its final-state part is the rest, which is negative where the hole is better screened. Satellites, multiplets and vibrations are left out.", "method": "Plane-wave PAW DFT in VASP 6.6.1, in r²SCAN, RPBE and PBEsol, all on that one structure, with a cutoff of 450 eV, real-space projectors, Gaussian smearing of 0.15 eV, a Γ-centred 3×3 mesh, and the Coulomb kernel cut off across the vacuum. The PAW files are Ta_pv, N_GW, Co, C and H. Each energy is the difference of two self-consistent total energies, with and without the hole (ΔSCF). The hole is spherical and has no spin, and the rest of the core is frozen. The runs have no spin. The electron goes to the Fermi level. Our own classical correction, for a charge and its mirror image with the calculated dipole, takes out the repulsion of the hole's periodic images. Charges are Bader's, from critic2, and count the hole's own. They're only a rough guide to a shift, since a hole makes its atom's basin swell, and the border between two atoms of one element moves easily. So a species' gain of Bader electrons overstates what the hole draws from the slab, most of all where its atom is bonded to the surface. A bond here is a distance within about 0.4 Å of the sum of two covalent radii.", "scale": "The calculation gives only differences, so each functional is made to match one measured line of each element, which no shift depends on: Co 2p3/2 at 778.06 eV from the Fermi level in CoTe₂ (as given by Shelke et al., 2025); C 1s at 290.84 eV in CH4 gas (as given by Wang and Chong, 2025); Ta 4f7/2 at 21.6 eV from the Fermi level in tantalum (as given by the X-Ray Data Booklet); N 1s at 405.52 eV in NH3 gas (as given by Jana and Herbert, 2023).", "known_errors": "Our lab check was on faces of metals, clean and with atoms or small molecules. r²SCAN missed 19 measured shifts of the substrate's own top atoms by 0.07 eV on average, or 20% of their mean size (RPBE by 0.06 eV and PBEsol by 0.06 eV), and by 0.1 at most, and had the right sign in 15 of the 15 of 0.2 eV or more. It missed 34 binding energies by 0.20 eV on average, or 0.05% (RPBE by 0.26 eV and PBEsol by 0.27 eV), and by 0.7 at most. In a change of those from one species or surface to another it missed by 0.29 eV, or 23% of the changes' mean size. That met our own marks. It had no case like this one, with such a species on this sort of substrate, so these values' errors may be larger. A transition metal's own line in a compound is less sure: r²SCAN missed 6 measured shifts of Ti, Cr, Fe and Co between gases by 0.45 eV on average, or 18% (HSE06 by 0.30 eV). The scale of Co and Ta is set in a metallic crystal, and carries over to other materials less well. On such scales r²SCAN's binding energies of gases were off from measurements by -0.1 to +0.1 eV for Sn, -1.2 to -0.3 eV for Ti, -1.1 to -0.3 eV for Cr, +0.3 to +0.4 eV for Fe and +0.2 to +0.9 eV for Co (at most 0.3%), and no other element was tested. A distance between such a line and another element's has that error too, and shifts between like compounds should be surer. On the molecules by which we chose the PAW files, r²SCAN's shifts differed on average from those of all-electron PySCF, whose whole core relaxes, by 0.04 eV for Co (5%; 2 molecules; 0.17 eV in the final-state part alone), 0.05 eV for C (1%; 10 molecules; 0.03 eV in the final-state part alone), 0.19 eV for Ta (6%; 3 molecules; 0.07 eV in the final-state part alone) and 0.04 eV for N (1%; 8 molecules; 0.02 eV in the final-state part alone). In tests on Al, Cu or Ru, a line moved by 0.02 eV on average and 0.07 at most with the holes twice as far apart, at the same coverage (6 holes, in PBEsol); by 0.01 eV on average and 0.02 at most with a finer k-mesh (6 holes, in PBEsol); by 0.04 eV on average and 0.14 at most with a cutoff of 600 eV and exact projectors (6 holes, in r²SCAN). At the top of a tall species the holes' distance moved one by 0.11 eV. No thicker slab of a metal was tested. No shift of a surface species from a free molecule was checked against measurements, and such a one also has the error of the face's vacuum level. The lines are for this coverage, and include the field of the species in the other cells. In three PBEsol tests outside metals, a quarter of the coverage moved a line by 0.14 to 0.37 eV, or 14 to 27% of the species' change to the vacuum level. A line also depends on its structure: bonds 0.02 Å shorter moved one molecule's Hf 4f by 0.22 eV.", "doubts_on_the_structure": ["It counts as whole, but has 6 Co–C bonds stretched by over 18%, and so has gone part of the way to a reaction."], "substrate": {"about": "Its own lines are of a hole in a supercell of 128 atoms of the bulk crystal, at the slab's calculated lattice. The scales' crystals have lattices of their own, so even a pure metal's line can differ a little from the one that sets its scale.", "doubt": "Ta's levels in the clean slab's middle lie 0.8 eV higher than the bulk's, from the Fermi level in r²SCAN. So the slab is probably too thin, or too distorted, and its lines and shifts may be off by as much.", "binding_energy_eV": {"Ta 4f7/2": {"r²SCAN": 24.02, "RPBE": 23.92, "PBEsol": 23.89}, "N 1s": {"r²SCAN": 398.42, "RPBE": 398.45, "PBEsol": 398.64}}, "clean_face's_work_function_eV": {"r²SCAN": 3.28, "RPBE": 3.18, "PBEsol": 3.49}, "work_function_with_the_species_in_r²SCAN_eV": 3.22}, "lines": [{"line": "Co 2p3/2", "atom": "Co1", "which_is": "Co in CoCp2, bonded to 4 C, and to N and 2 Ta of the surface", "atoms_like_it_with_itself": 1, "bond_lengths_ang": {"C": [2.08, 2.09, 2.09, 2.33], "surface N": [1.98], "surface Ta": [2.46, 2.51]}, "height_over_the_clean_face's_outermost_heavy_atom_ang": 1.2, "binding_energy_eV": {"r²SCAN": 777.98, "RPBE": 778.03, "PBEsol": 778.05}, "shifts": [{"from": "free CoCp(CO)2's Co bonded to 7 C", "eV": {"r²SCAN": -5.21, "RPBE": -5.12, "PBEsol": -4.89}, "initial-state_part_in_r²SCAN_eV": -2.04, "final-state_part_in_r²SCAN_eV": -3.17}], "in_r²SCAN": {"bader_charge_without_and_with_the_hole_e": [0.24, 0.18], "species'_gain_of_bader_electrons_with_the_hole": 0.95, "correction_for_the_hole's_images_already_included_eV": 0.0}}, {"line": "C 1s", "atom": "C2", "which_is": "C in CoCp2, bonded to H and 2 C, and to Ta of the surface", "atoms_like_it_with_itself": 2, "bond_lengths_ang": {"H": [1.09], "C": [1.45, 1.46], "surface Ta": [2.36]}, "height_over_the_clean_face's_outermost_heavy_atom_ang": 1.7, "binding_energy_eV": {"r²SCAN": 284.07, "RPBE": 284.06, "PBEsol": 284.13}, "shifts": [{"from": "free CH4's C bonded to 4 H", "eV": {"r²SCAN": -3.49, "RPBE": -3.6, "PBEsol": -3.22}, "initial-state_part_in_r²SCAN_eV": 0.37, "final-state_part_in_r²SCAN_eV": -3.86}], "in_r²SCAN": {"bader_charge_without_and_with_the_hole_e": [-0.22, -1.24], "species'_gain_of_bader_electrons_with_the_hole": 0.74, "range_of_the_like_atoms'_initial-state_shifts_from_this_one_eV": [0.0, 0.09], "correction_for_the_hole's_images_already_included_eV": -0.01}}, {"line": "C 1s", "atom": "C3", "which_is": "C in CoCp2, bonded to H and 2 C, and to Ta of the surface", "atoms_like_it_with_itself": 2, "bond_lengths_ang": {"H": [1.08], "C": [1.38, 1.46], "surface Ta": [2.74]}, "height_over_the_clean_face's_outermost_heavy_atom_ang": 1.9, "binding_energy_eV": {"r²SCAN": 284.51, "RPBE": 284.45, "PBEsol": 284.53}, "shifts": [{"from": "free CH4's C bonded to 4 H", "eV": {"r²SCAN": -3.06, "RPBE": -3.21, "PBEsol": -2.82}, "initial-state_part_in_r²SCAN_eV": 0.98, "final-state_part_in_r²SCAN_eV": -4.04}], "in_r²SCAN": {"bader_charge_without_and_with_the_hole_e": [-0.22, -1.29], "species'_gain_of_bader_electrons_with_the_hole": 0.75, "range_of_the_like_atoms'_initial-state_shifts_from_this_one_eV": [0.0, 0.12], "correction_for_the_hole's_images_already_included_eV": 0.0}}, {"line": "C 1s", "atom": "C4", "which_is": "C in CoCp2, bonded to H, 2 C and Co", "atoms_like_it_with_itself": 4, "bond_lengths_ang": {"H": [1.08], "C": [1.41, 1.46], "Co": [2.33]}, "height_over_the_clean_face's_outermost_heavy_atom_ang": 2.3, "binding_energy_eV": {"r²SCAN": 284.23, "RPBE": 284.21, "PBEsol": 284.29}, "shifts": [{"from": "free CH4's C bonded to 4 H", "eV": {"r²SCAN": -3.34, "RPBE": -3.45, "PBEsol": -3.06}, "initial-state_part_in_r²SCAN_eV": 0.86, "final-state_part_in_r²SCAN_eV": -4.2}], "in_r²SCAN": {"bader_charge_without_and_with_the_hole_e": [-0.14, -1.23], "species'_gain_of_bader_electrons_with_the_hole": 0.76, "range_of_the_like_atoms'_initial-state_shifts_from_this_one_eV": [-0.17, 0.13], "correction_for_the_hole's_images_already_included_eV": -0.01}}, {"line": "C 1s", "atom": "C5", "which_is": "C in CoCp2, bonded to H and 2 C", "atoms_like_it_with_itself": 2, "bond_lengths_ang": {"H": [1.08], "C": [1.39, 1.44]}, "height_over_the_clean_face's_outermost_heavy_atom_ang": 2.7, "binding_energy_eV": {"r²SCAN": 284.53, "RPBE": 284.45, "PBEsol": 284.51}, "shifts": [{"from": "free CH4's C bonded to 4 H", "eV": {"r²SCAN": -3.03, "RPBE": -3.21, "PBEsol": -2.84}, "initial-state_part_in_r²SCAN_eV": 0.94, "final-state_part_in_r²SCAN_eV": -3.97}], "in_r²SCAN": {"bader_charge_without_and_with_the_hole_e": [-0.07, -1.28], "species'_gain_of_bader_electrons_with_the_hole": 0.74, "correction_for_the_hole's_images_already_included_eV": -0.01}}, {"line": "Ta 4f7/2", "atom": "Ta6", "which_is": "surface Ta bonded to 5 N, and to 2 C of the species", "atoms_like_it_with_itself": 1, "bond_lengths_ang": {"N": [2.2, 2.2, 2.2, 2.22, 2.25], "species C": [2.72, 2.74]}, "height_over_the_clean_face's_outermost_heavy_atom_ang": -0.7, "binding_energy_eV": {"r²SCAN": 23.94, "RPBE": 23.8, "PBEsol": 23.77}, "shifts": [{"from": "the substrate's own line", "eV": {"r²SCAN": -0.08, "RPBE": -0.12, "PBEsol": -0.13}, "initial-state_part_in_r²SCAN_eV": -0.16, "final-state_part_in_r²SCAN_eV": 0.08}], "in_r²SCAN": {"bader_charge_without_and_with_the_hole_e": [1.87, 1.36], "correction_for_the_hole's_images_already_included_eV": 0.0}}, {"line": "N 1s", "atom": "N7", "which_is": "surface N bonded to 5 Ta, and to Co of the species", "atoms_like_it_with_itself": 1, "bond_lengths_ang": {"Ta": [2.18, 2.24, 2.29, 2.3, 2.31], "species Co": [1.98]}, "height_over_the_clean_face's_outermost_heavy_atom_ang": -0.5, "binding_energy_eV": {"r²SCAN": 397.67, "RPBE": 397.75, "PBEsol": 397.96}, "shifts": [{"from": "the substrate's own line", "eV": {"r²SCAN": -0.75, "RPBE": -0.7, "PBEsol": -0.68}, "initial-state_part_in_r²SCAN_eV": -0.73, "final-state_part_in_r²SCAN_eV": -0.02}], "in_r²SCAN": {"bader_charge_without_and_with_the_hole_e": [-1.68, -1.41], "correction_for_the_hole's_images_already_included_eV": 0.0}}, {"line": "Ta 4f7/2", "atom": "Ta8", "which_is": "surface Ta bonded to 5 N, and to Co of the species", "atoms_like_it_with_itself": 2, "bond_lengths_ang": {"N": [2.16, 2.19, 2.2, 2.27, 2.3], "species Co": [2.51]}, "height_over_the_clean_face's_outermost_heavy_atom_ang": -0.6, "binding_energy_eV": {"r²SCAN": 23.85, "RPBE": 23.7, "PBEsol": 23.67}, "shifts": [{"from": "the substrate's own line", "eV": {"r²SCAN": -0.18, "RPBE": -0.21, "PBEsol": -0.22}, "initial-state_part_in_r²SCAN_eV": -0.3, "final-state_part_in_r²SCAN_eV": 0.12}], "in_r²SCAN": {"bader_charge_without_and_with_the_hole_e": [1.81, 1.3], "range_of_the_like_atoms'_initial-state_shifts_from_this_one_eV": [0.0, 0.07], "correction_for_the_hole's_images_already_included_eV": 0.0}}, {"line": "Ta 4f7/2", "atom": "Ta9", "which_is": "surface Ta bonded to 5 N, and to C of the species", "atoms_like_it_with_itself": 2, "bond_lengths_ang": {"N": [2.19, 2.21, 2.23, 2.26, 2.29], "species C": [2.36]}, "height_over_the_clean_face's_outermost_heavy_atom_ang": -0.6, "binding_energy_eV": {"r²SCAN": 23.82, "RPBE": 23.67, "PBEsol": 23.63}, "shifts": [{"from": "the substrate's own line", "eV": {"r²SCAN": -0.2, "RPBE": -0.25, "PBEsol": -0.26}, "initial-state_part_in_r²SCAN_eV": -0.28, "final-state_part_in_r²SCAN_eV": 0.08}], "in_r²SCAN": {"bader_charge_without_and_with_the_hole_e": [1.9, 1.38], "correction_for_the_hole's_images_already_included_eV": 0.0}}], "agreement_of_the_functionals": {"shifts_whose_sign_they_agree_on": 8, "shifts_whose_sign_they_disagree_on": 0, "other_shifts_within_0.1_eV_of_zero_in_one_or_more": 1, "their_mean_span": "0.23 eV, or 11% of the shifts' mean size"}, "clean_face's_top_atoms'_binding_energies_in_r²SCAN_eV": ["N bonded to 5 Ta, 0.0 Å deep: 397.65", "Ta bonded to 5 N, 0.7 Å deep: 23.85", "N bonded to 5 Ta, 0.6 Å deep: 397.33"], "structure": {"about": "In Å, with z along the outward normal. The atoms with lines are numbered, and the rest of the species and the slab's nearest atoms follow.", "cell_ang": [[12.409, 0.0, 0.0], [0.0, 12.409, 0.0], [0.0, 0.0, 19.0]], "atoms": ["Co1 0.00 0.00 0.00", "C2 -1.13 2.76 0.56", "C3 1.40 -2.92 0.77", "C4 -1.38 1.46 1.18", "C5 0.83 1.95 1.51", "Ta6 1.63 -3.77 -1.82", "N7 0.00 1.01 -1.70", "Ta8 1.66 -0.57 -1.78", "Ta9 -1.59 2.66 -1.75", "C -0.21 1.01 1.81", "C 0.28 3.02 0.81", "H -0.14 0.25 2.57", "H -2.37 1.05 1.32", "H -1.85 3.56 0.74", "H 0.79 3.95 0.59", "H 1.86 1.88 1.83", "C 0.38 -3.83 0.59", "C 0.82 -1.60 1.05", "C -0.61 -1.75 0.97", "C -0.91 -3.15 0.53", "H 0.49 -4.91 0.59", "H 2.44 -3.17 0.94", "H 1.35 -0.99 1.77", "H -1.31 -1.29 1.66", "H -1.75 -3.63 1.04", "N 3.15 -2.13 -1.57", "Ta 1.65 2.42 -1.81", "N 1.59 -0.76 -3.97", "N -3.18 4.12 -1.42", "N 1.60 -3.52 -4.00", "N 0.09 -2.20 -1.92", "N 3.20 0.95 -1.39", "N 3.18 -5.25 -1.31", "N 0.05 4.13 -1.82", "N 0.01 -5.28 -1.78", "N -3.04 0.98 -1.54", "Ta 0.18 0.97 -3.94", "N -1.54 2.33 -3.99", "Ta -1.59 -0.67 -1.76", "Ta -1.58 -3.56 -1.71", "Ta -2.95 4.05 -3.81", "Ta 2.98 0.97 -3.79", "Ta 3.04 -5.24 -3.83", "Ta -1.62 5.57 -1.86", "Ta 0.20 -5.22 -3.95", "Ta 1.70 -6.72 -1.88", "Ta 4.59 -3.72 -1.88", "Ta -4.56 2.53 -1.85", "Ta 4.65 -0.57 -1.87"]}, "run_times": ["the ground state of a slab in VASP, in PBEsol and then RPBE and then r²SCAN (117 atoms): 1,800 s on 16 vCPUs (AMD EPYC).", "a core hole of a slab in VASP, in PBEsol and then RPBE and then r²SCAN, 9 runs (117 atoms): 2,143 to 4,999 s each on 16 vCPUs (AMD EPYC, Intel Xeon)."]}